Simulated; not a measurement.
{"formula": "C4H3N3O4", "space_group": "P2_1/c", "property": "refractive index and optical absorption", "method": {"name": "r²SCAN+rVV10 by independent particles, moved to HSE06's gap, without excitons, local fields, phonons or spin–orbit coupling", "program": "dft", "known_error": "In our tests on three crystals of molecules or rare-gas atoms the refractive index was 6 to 9% too high, partly because their relaxed cells are denser than the measured ones."}, "notes": ["Local fields, which are strong in a molecule or a molecular ion, would lower the index most along its bonds, and can halve the birefringence, though they hardly changed a carbonate's.", "The onsets rest on HSE06's gap, which is too narrow in such crystals, and leave out excitons, which lower a real edge and so take back much of that error, or reverse it. In our two tests, that gap lay 0.3 and 0.4 eV above the measured edge of absorption.", "Coordinates of k are in the reciprocal axes of the conventional cell.", "The remaining notes are on the crystal's structure and ground state.", "In a crystal of molecules, the gap in r²SCAN+rVV10 was typically 35 to 45% narrower than by G₀W₀ in our tests."], "values": {"refractive_index_at_long_wavelengths": 1.83, "electronic_permittivity": 3.36, "refractive_index_at_589_nm": 1.9, "refractive_index_at_589_nm_by_polarisation": {"along b": 1.65, "at 9° from a": 1.84, "nearly perpendicular to the ab plane": 2.18}, "birefringence_at_long_wavelengths": 0.468, "birefringence_at_589_nm": 0.536, "abbe_number": 15, "onset_of_direct_absorption_at_1_per_μm_eV": 3.93, "onset_above_band_gap_eV": 0.12, "onset_of_direct_absorption_at_10_per_μm_eV": 3.94, "direct_absorption_at_589_nm_per_μm": 0, "efficiency_of_an_ideal_solar_cell_0.5_μm_thick_by_direct_absorption_percent": 0.1}, "structure": {"cell": {"a": 5.792, "b": 9.402, "c": 10.56, "beta": 110.13}, "sites": [["C", "4e", -0.0045, 0.0245, 0.19], ["C", "4e", 0.2338, 0.1022, 0.4217], ["C", "4e", 0.3674, 0.1549, 0.2314], ["C", "4e", 0.407, 0.1644, 0.3665], ["H", "4e", 0.0841, 0.0129, 0.6377], ["H", "4e", 0.1555, 0.0774, 0.0476], ["H", "4e", 0.4941, 0.2007, 0.1877], ["O", "4e", 0.1796, 0.0404, 0.8875], ["O", "4e", 0.2476, 0.1003, 0.5404], ["O", "4e", 0.2456, 0.707, 0.6077], ["O", "4e", 0.3107, 0.7227, 0.9277], ["N", "4e", 0.0339, 0.0394, 0.3243], ["N", "4e", 0.1714, 0.0886, 0.1477], ["N", "4e", 0.3713, 0.7315, 0.0513]], "relaxed_in": "r²SCAN+rVV10", "starting_structure": "a measured one from the Crystallography Open Database"}, "ground_state": {"method": "r²SCAN+rVV10", "program": "dft", "energy_above_hull_meV_per_atom": 334, "magnetic_order": "none"}, "notes_on_the_results": {"notes": ["Every transition is moved up by 0.90 eV, which makes the least direct gap 3.93 eV, as in HSE06. The band gap in HSE06 is 3.80 eV, and without phonons nothing is absorbed between the two.", "The transition across r²SCAN+rVV10's least direct gap, at a point near k = (0.1, 0.04, −0.35), is weak: its Kane energy 2|p|²/m is 0.26 eV, as a mean over polarisations. That is summed over the 2 transitions within about 0.03 eV of the lowest. The first transition at that point whose mean Kane energy is 1 eV or more lies 0.28 eV higher. But absorption is strong just above that gap, so the transition across the least direct gap doesn't describe the edge.", "Some polarisation reaches 1 per μm at 3.93 eV, and at 4.04 eV all of them do, a spread of 0.12 eV. The first polarisation lies at 49° from c and the last at 29° from a, 90° apart.", "Up to 11 eV, the mean ε₂, smoothed by 0.1 eV, has 6 peaks, of which the lowest in energy and the most prominent are 6.6 at 4.3 eV, 4.6 at 5.6 eV, 1.8 at 6.6 eV and 2.3 at 7.7 eV.", "The remaining notes are on the crystal's structure and ground state.", "Its volume ends 6% smaller than in the measured structure from which it began. The calculation leaves out thermal and zero-point expansion."]}, "run_times": {"this_property": ["HSE06 single point with band energies (56 atoms, 20 k-points, bands at 8 k-points): 43 s on 32 vCPUs (Intel Xeon).", "r²SCAN+rVV10 single point with independent-particle optics (56 atoms, 36 k-points, 249 bands, k·p interpolation between the k-points): 1.7 min on 16 vCPUs (Intel Xeon).", "r²SCAN+rVV10 single point with independent-particle optics (56 atoms, 36 k-points, 1 k-point for the optics, 78 empty bands): 84 s on 16 vCPUs (Intel Xeon).", "Together these used 73 vCPU-minutes."]}}